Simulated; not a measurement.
{"formula": "NbMoCo6", "space_group": "P-6m2", "property": "Bader charges", "method": {"name": "r²SCAN, with Bader's analysis of the density", "program": "our DFT code", "known_error": "In our tests on over 100 crystals, our DFT code's and VASP's mean charges of an element differed by 0.01 e in the median, and by about 0.3 e at most, in perchlorates, where our DFT code's match a calculation with all the electrons."}, "notes": ["A Bader charge is not an oxidation state: in a salt it's usually smaller, and in an alloy it also counts how the atoms share the space.", "Our own script averages the atoms' charges, and gives any maximum of the density on a bond between two like atoms of a non-metal or metalloid to those atoms.", "Electrons between the atoms, as in an electride, count as an atom's unless the density has a maximum there.", "The remaining notes are on the crystal's structure and ground state.", "r²SCAN puts the magnetic metals Cr, Fe and Co too low in energy beside many of their compounds, so one that has been made can seem unstable, most of all where that element is among its competing phases.", "r²SCAN can give a metal moments that are too large, or that the real one lacks, and can choose the wrong order."], "caution": "The crystal's structure or ground state is in some doubt; see the notes after the results.", "structure": {"cell": {"a": 5.095, "c": 4.101}, "sites": [["Nb", "1a", 0, 0, 0], ["Mo", "1d", "1/3", "2/3", 0.5], ["Co", "3j", 0.5044, 0.4956, 0], ["Co", "3k", 0.8254, 0.1746, 0.5]], "relaxed_in": "r²SCAN", "starting_structure": "a guess, made by putting other elements into a known structure and scaling its cell"}, "values": {"mean_charges_e": {"Nb": 1.23, "Mo": 0.72, "Co": -0.32}, "mean_basin_volumes_Å3": {"Nb": 11.9, "Mo": 12.9, "Co": 11.2}}, "ground_state": {"method": "r²SCAN", "program": "our DFT code", "energy_above_hull_meV_per_atom": 87, "magnetic_order": "ferromagnetic", "kind_of_order_is_decided_in_this_method": false}, "notes_on_the_results": {"notes": ["The remaining notes are on the crystal's structure and ground state.", "The magnetic order is undecided, since the lowest states are too close to rank with confidence."]}, "run_times": {"this_property": ["Our DFT code, r²SCAN single point with Bader charges (8 atoms, 1,200 k-points, spin-polarised): 2.3 min on 4 vCPUs (AMD EPYC)."]}}